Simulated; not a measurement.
{"formula": "Cs2CrPu3O12", "space_group": "C2/m", "property": "a calculation that gave no result", "of": {"calculation": "a fit to the energies of spin orders", "settings": {"transition": "Curie"}}, "method": {"name": "a fit to the energies of spin orders, for the crystal as relaxed in r²SCAN+U (U = 1 eV on Cr and 1 eV on Pu)", "program": "The DFT code for the ground state"}, "notes": ["The remaining notes are on the crystal's structure and ground state.", "In our tests on oxides, the gap in r²SCAN with a U missed measured ones by 0.5 eV on average, and was about as often too wide as too narrow.", "With spin–orbit coupling a gap in r²SCAN+U is usually too narrow, so it needn't be nearer the real one than the gap without.", "r²SCAN+U can choose the wrong magnetic order, or give one to a crystal that really has none.", "With a U, an order of the d orbitals can distort a crystal far more than it really does."], "caution": "The crystal's structure or ground state is in some doubt; see the notes after the results.", "structure": {"cell": {"a": 12.524, "b": 7.863, "c": 7.255, "beta": 120.5}, "sites": [["Cs", "4i", 0.3775, 0, 0.6415], ["Cr", "2a", 0, 0, 0], ["Pu", "2c", 0, 0, 0.5], ["Pu", "4e", 0.25, 0.25, 0], ["O", "4i", 0.0624, 0, 0.3108], ["O", "4i", 0.3211, 0, 0.0493], ["O", "8j", 0.1191, 0.1788, 0.0525], ["O", "8j", 0.1434, 0.2032, 0.6944]], "relaxed_in": "r²SCAN+U (U = 1 eV on Cr and 1 eV on Pu)", "starting_structure": "a calculated one from the Alexandria database"}, "ground_state": {"method": "r²SCAN+U", "program": "dft", "energy_above_hull_meV_per_atom": 189, "magnetic_order": "ferromagnetic"}, "notes_on_the_results": {"notes": ["The calculation in r²SCAN+U (U = 1 eV on Cr and 1 eV on Pu) gave no ordering temperature. The couplings were to be fitted to the energies of collinear orders. 14 runs were made, in cells of up to 36 atoms, of which 5 are left out, for moments that changed their sizes or directions. The k-meshes have 30 to 60 points. That leaves too few to fix the couplings, so there are no values. Spins that turn over or change size with their order don't follow a Heisenberg model.", "The remaining notes are on the crystal's structure and ground state.", "The crystal's relaxation began in space group R-3m with 18 atoms in the primitive cell, and didn't keep that symmetry.", "The ground state's moments on plutonium are the spins alone, without the orbital moments that spin–orbit coupling brings. The real moments on plutonium, and their order, may be quite different, or they may vanish.", "The gap depends on the magnetic order: on the k-points of the final runs in r²SCAN+U, an order with opposed spins at +8.9 meV per Cr or Pu atom has a gap about 0.3 eV wider than the given order's."]}, "run_times": {"this_calculation": ["r²SCAN+U single point, 14 runs (spin-polarised): from 31 s to 3.4 min (both of those: 18 atoms, 60 k-points) on 16 vCPUs (Intel Xeon), summing to 20 min."]}}